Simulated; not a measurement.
{"formula": "KPb2ScCl8", "space_group": "P2/m", "property": "relaxed structure and formation energy", "method": {"name": "r²SCAN+rVV10", "program": "dft"}, "notes": ["A learned potential took the relaxation's first steps, and DFT finished it. No distortion of lower symmetry was looked for, except any that an order of spins or orbitals brings, so the crystal may be unstable against one.", "The values with spin–orbit coupling rest on a further run, with no atom moved. All the others leave it out. In our tests on four compounds of Pb, formation energies lay 0.12 eV per atom below measured enthalpies on average without the coupling, and 0.03 below with it.", "The hull is built from a list of measured and predicted phases of these elements, in the same method. Most of those were relaxed by a learned potential and then loosely by DFT, which in a few left the potential's cell as it was.", "In our tests the cohesive energies of 22 transition metals missed by 0.4 eV per atom on average, and a compound carries its elements' errors in proportion.", "Without spin–orbit coupling, which lowers free atoms of Tl, Pb, Bi and Po, the cohesive energy is too high.", "A label such as Cl1 counts that element's sites, in the structure's order.", "The formation energy is relative to bcc K, fcc Pb, hcp Sc (ferromagnetic in r²SCAN+rVV10, unlike the real metal; the moments lower that metal by about 40 meV per Sc atom) and Cl₂ molecules.", "Our list of phases has no other structure of this formula, so none was compared.", "The gap of a halide in r²SCAN+rVV10 is typically 25 to 35% too narrow, by our tests.", "With spin–orbit coupling a gap in r²SCAN+rVV10 is usually too narrow, so it needn't be nearer the real one than the gap without."], "values": {"formation_energy_eV_per_atom": -1.903, "energy_above_hull_meV_per_atom": 64, "cohesive_energy_eV_per_atom": 3.72, "band_gap_eV": 3.36, "gap_is_direct": false, "least_direct_gap_eV": 3.48, "density_g_per_cm3": 3.65, "volume_Å3_per_atom": 29.69, "magnetic_order": "none", "formation_energy_with_spin_orbit_eV_per_atom": -1.85, "band_gap_with_spin_orbit_eV": 3.11, "least_direct_gap_with_spin_orbit_eV": 3.11, "dimensions_of_bonding": 3, "is_polar": false, "nearest_neighbours_Å": {"Sc–Cl": 2.49, "Pb–Cl": 2.79, "K–Cl": 2.99}, "neighbours": {"K": "6 Cl (2 at 2.99 and 4 at 3.05 Å) [KCl₆ octahedron, angles 70 to 110°]", "Pb": "6 Cl (2 at 2.79, 2 at 2.89 and 2 at 3.02 Å) [PbCl₆ octahedron, angles 77 to 99°]", "Sc": "6 Cl (4 at 2.49 and 2 at 2.52 Å) [ScCl₆ octahedron]", "Cl1": "2 Pb at 2.79 Å and 1 K at 2.99 Å", "Cl2": "1 Sc at 2.52 Å and 2 Pb at 3.02 Å", "Cl3": "1 Sc at 2.49 Å, 1 Pb at 2.89 Å and 1 K at 3.05 Å"}, "lowest_mixture_of_other_formulas": [{"formula": "PbCl2", "space_group": "Pnma", "share_of_atoms": 0.5, "formation_energy_eV_per_atom": -1.464, "structure_is_from": "the Materials Project"}, {"formula": "K3ScCl6", "space_group": "P2_1/c", "share_of_atoms": 0.278, "formation_energy_eV_per_atom": -2.438, "structure_is_from": "the Materials Project"}, {"formula": "ScCl3", "space_group": "R-3", "share_of_atoms": 0.222, "formation_energy_eV_per_atom": -2.51, "structure_is_from": "the Materials Project"}], "energy_above_that_mixture_meV_per_atom": 64}, "structure": {"cell": {"a": 6.307, "b": 8.572, "c": 6.591, "beta": 90.87}, "sites": [["K", "1a", 0, 0, 0], ["Pb", "2l", 0.5, 0.2553, 0.5], ["Sc", "1b", 0, 0.5, 0], ["Cl", "2m", 0.2597, 0, 0.6249], ["Cl", "2n", 0.215, 0.5, 0.6816], ["Cl", "4o", 0.2368, 0.2922, 0.1397]], "relaxed_in": "r²SCAN+rVV10", "before_relaxation": {"source": "a calculated one from the Alexandria database", "space_group": "P2/m", "cell": {"a": 6.442, "b": 8.746, "c": 6.729, "beta": 91.19}, "sites": [["K", "1a", 0, 0, 0], ["Pb", "2l", 0.5, 0.255, 0.5], ["Sc", "1b", 0, 0.5, 0], ["Cl", "2m", 0.2743, 0, 0.6357], ["Cl", "2n", 0.2303, 0.5, 0.6966], ["Cl", "4o", 0.2233, 0.2943, 0.1523]]}}, "notes_on_the_results": {"notes": ["Through its 6 Cl, Pb shares edges with 2 Pb, and corners with 4 Sc. Through its 6 Cl, Sc shares corners with 8 Pb. That count leaves out K.", "No moments survive from a start with parallel spins.", "The band gap is indirect, from the zone-boundary point k = (0.5, 0, 0) to the zone-boundary point k = (0.5, 0.5, −0.5). The least direct gap lies at the zone-boundary point k = (0.5, 0, 0). Here k is in the reciprocal axes of the conventional cell."], "on_the_method": {"known_error": "On compounds with a large volume per atom in our tests, it missed measured formation enthalpies by 0.06 eV per atom and volumes by 1.7% on average. Its competing phases and elements may have used any of our builds. Put on one zero, their energies agreed within 0.13 meV per atom in nine of ten, but about one magnetic run in fifty ended in another state."}}, "run_times": {"relaxation_and_ground_state": ["The learned potential PET-MAD, first guess at the structure, which DFT may not use (12 atoms): 11 s on 4 vCPUs (Intel Xeon).", "r²SCAN+rVV10 single point, 2 runs (12 atoms): 12 s (24 k-points) and 30 s (36 k-points, spin-polarised) on 4 vCPUs (Intel Xeon).", "r²SCAN+rVV10 single point (12 atoms, 96 k-points): 14 s on 16 vCPUs (Intel Xeon).", "r²SCAN+rVV10 relaxation (12 atoms, 36 k-points, 6 steps): 16 s on 16 vCPUs (Intel Xeon).", "r²SCAN+rVV10 single point with band energies, 2 runs (12 atoms, 36 k-points): 7 s (bands at 31 k-points) and 9 s (bands at 89 k-points) on 16 vCPUs (Intel Xeon).", "r²SCAN+rVV10 single point with band energies (12 atoms, 36 k-points, bands at 10 k-points): 16 s on 4 vCPUs (Intel Xeon).", "r²SCAN+rVV10+SOC single point with band energies, 2 runs (12 atoms, 24 k-points): 10 s (with a search for the band edges over many further k-points) and 23 s (bands at 13 k-points) on 16 vCPUs (Intel Xeon).", "Together these used 26 vCPU-minutes."]}}